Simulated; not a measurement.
{"step": "C• + H₂ → C–H + H", "site": "a dangling bond on C, backed by three Si", "place": "0.2 Å into the 4H-SiC from interface 1, 4H-SiC(1-100) under SiO₂", "stack": "SiO₂ on 4H-SiC(1-100)", "series": ["the step X• + H₂ → X–H + H (X is the site's own atom), at the dangling bonds in a stack of SiO₂ on 4H-SiC(1-100)"], "model": "The clean cell has 265 atoms and is 12.3 × 10.1 Å in the plane. It repeats 13 Å of 4H-SiC and 12 Å of amorphous SiO₂, with no vacuum. In the plane the 4H-SiC has r²SCAN's lattice constant (a = 3.078 Å). The film is one small, fully bonded network of about 2.2 g/cm³, which stands in for the glass. Interface 1 has seven Si–O, four C–Si and three C–O bonds to the film. Interface 2 has seven Si–O, five C–Si and two C–O bonds to the film. The cell is one of 48 networks that were annealed by switching bonds under a model of springs, with four H atoms on chosen sorts of site. The learned potential PET-MAD relaxed the lowest, and r²SCAN chose among eight for a low energy, a clean gap, a small field in the channel and a usual density. The cell was aged until 47 anneals and pushes with PET-MAD proposed nothing that r²SCAN put 0.01 eV lower. r²SCAN then relaxed its atoms and its period. A real interface has many local structures, and this is only one.", "method": "Plane-wave PAW DFT in our DFT code, with waves that fade out about a cutoff of 510 eV and end at 561, the one k-point (¼, ¼, ¼) and 0.01 eV of Gaussian smearing. A model of springs sketched routes for this step, with its possible partners and the sides from which they meet. A learned potential followed those, and proposed 2 routes. The meta-GGA r²SCAN took a single point at each one's top, and relaxed the ends of each, with all atoms free in a fixed lattice. It ran a climbing-image nudged elastic band of five inner images on 2 of them, and the one with about the lowest top is given, with a preference for the named bonds and for low ends. The screened hybrid HSE06 then relaxed that route's ends and band again. The values in the double range-separated hybrid HISS and the long-range corrected hybrid LC-ωPBE are single points on HSE06's structures. The values in r²SCAN+rVV10 and the GGA RPBE are single points on r²SCAN's structures. The periodic images of each stage's fitted dipole are removed by this study's own model of layered dielectrics. Every functional's start, top and end were solved with a search for lower electronic states. This is one step at one site of one model, and another mechanism can be lower. The energies have no vibrations, tunnelling or temperature.", "known_errors": "Against 10 measured activation energies of H₂'s reaction with dangling bonds and of the H's loss, with zero-point terms, HSE06 was 0.35 eV off on average (16% of their size). That missed our marks, but beat predicting no change between like cases. The others' mean misses were: HISS 0.36 eV (17%), r²SCAN 0.39 eV (18%). At the Si and Ge of a channel, its barriers counted from H₂ in the gas were on average 0.33 eV too low (21%), and its energies to free an H atom 0.48 eV too high (18%). Some of the measured barriers count from H₂ dissolved in the oxide, which could move that first error by 0.1 eV (6%) either way. Those are all in Si, SiGe, SiC or SiO₂, and no other material's, passivant's or step's energy was checked. In 162 cases drawn at random, a wider search from another seed found a top over 0.1 eV lower in r²SCAN for 11, by up to 1.05 eV (65% of its barrier). In 124 cases, VASP's r²SCAN barrier on the same structures differed by 0.01 eV on average (0.9%). A site alone was relaxed once from the clean stack's structure, with no search for lower forms. ", "conventions": "The reaction energy is the end's less the start's. Each is this route's own local minimum, with the reactants or the products side by side, and their lowest form can lie well under it. Atoms keep their numbers in the clean stack, but for added ones and the site's own H, which follow those, and z runs across the layers. Each near atom is given in one periodic image, so a bond may cross the cell's edge. An IAO charge is an atom's charge in our DFT code's intrinsic atomic orbitals.", "bonds_in_HSE06": {"broken": ["H266–H267"], "formed": ["C160–H266"]}, "barrier_eV": {"HSE06": 0.5, "HISS": 0.58, "LC-ωPBE": 0.59, "r²SCAN": 0.51, "r²SCAN+rVV10": 0.5, "RPBE": 0.61}, "reverse_barrier_eV": {"HSE06": 0.5, "HISS": 0.59, "LC-ωPBE": 0.66, "r²SCAN": 0.39, "r²SCAN+rVV10": 0.4, "RPBE": 0.44}, "reaction_energy_eV": {"HSE06": 0.0, "HISS": 0.0, "LC-ωPBE": -0.07, "r²SCAN": 0.12, "r²SCAN+rVV10": 0.09, "RPBE": 0.17}, "eV over the neutral dangling bond alone and H₂ in the gas": {"start": {"HSE06": 0.03, "HISS": 0.02, "LC-ωPBE": 0.05, "r²SCAN": -0.02, "r²SCAN+rVV10": -0.12, "RPBE": 0.14}, "top": {"HSE06": 0.53, "HISS": 0.6, "LC-ωPBE": 0.63, "r²SCAN": 0.49, "r²SCAN+rVV10": 0.38, "RPBE": 0.75}, "end": {"HSE06": 0.03, "HISS": 0.01, "LC-ωPBE": -0.02, "r²SCAN": 0.1, "r²SCAN+rVV10": -0.03, "RPBE": 0.31}}, "eV over the neutral passivated site alone and a free H atom": {"start": {"HSE06": 0.03, "HISS": 0.02, "LC-ωPBE": 0.1, "r²SCAN": -0.2, "r²SCAN+rVV10": -0.25, "RPBE": -0.08}, "top": {"HSE06": 0.53, "HISS": 0.6, "LC-ωPBE": 0.69, "r²SCAN": 0.31, "r²SCAN+rVV10": 0.24, "RPBE": 0.54}, "end": {"HSE06": 0.02, "HISS": 0.02, "LC-ωPBE": 0.03, "r²SCAN": -0.08, "r²SCAN+rVV10": -0.16, "RPBE": 0.1}}, "reaction_energy_between_the_separated_parts_eV": {"HSE06": 0.0, "HISS": 0.0, "LC-ωPBE": -0.05, "r²SCAN": 0.18, "r²SCAN+rVV10": 0.14, "RPBE": 0.22}, "agreement_of_the_functionals": {"spread_of_the_barrier": "0.11 eV, or 22% of HSE06's barrier", "all_give_the_reaction_energy_one_sign": false}, "paths": {"HSE06": {"distance_along_it_angstrom": [0.0, 1.2, 2.68, 3.94, 5.21, 6.65, 7.95], "uncorrected_energy_eV": [0.0, 0.01, 0.12, 0.24, 0.5, 0.07, 0.0], "lengths_angstrom": {"C160–H266": [4.46, 4.03, 3.13, 2.24, 1.33, 1.1, 1.1], "H266–H267": [0.74, 0.74, 0.74, 0.74, 0.93, 2.42, 3.72]}}, "r²SCAN": {"distance_along_it_angstrom": [0.0, 1.35, 2.71, 4.24, 5.51, 6.93, 8.25], "uncorrected_energy_eV": [0.0, 0.01, 0.08, 0.23, 0.51, 0.16, 0.12], "lengths_angstrom": {"C160–H266": [4.51, 4.24, 3.21, 2.25, 1.32, 1.1, 1.1], "H266–H267": [0.74, 0.74, 0.74, 0.74, 0.94, 2.42, 3.73]}}}, "hydrogen's_vibrations_in_r²SCAN": {"moving_atoms_with_all_others_held": ["H266", "H267"], "harmonic_modes_per_cm": {"start": [139, 168, 194, 229, 267, 4411], "top": ["998i", 309, 389, 982, 997, 1447], "end": [105, 161, 188, 907, 913, 2905], "H₂ in the gas": [4437]}, "zero_point_energy_to_add_eV": {"barrier": {"H": -0.08, "D": -0.056}, "top_over_H₂_in_the_gas": {"H": -0.02, "D": -0.01}, "reverse_barrier": {"H": -0.065, "D": -0.046}, "reaction_energy": {"H": -0.014, "D": -0.01}}}, "rates": {"about": "Estimates as (kT/h) exp(−barrier/kT), with any zero-point term above, and with no entropy or tunnelling. They are for atoms that already lie as at that end, so the supply of a reactant isn't in them. A barrier under 0.15 eV has none, nor has a path with no top between its ends, or an end that is held or that lies over a dip. The isotope ratio is from the harmonic partition functions of the modes above. An error of 0.1 eV is a factor of 18 at 125 °C, and of 6 at 400 °C.", "forward at 125 °C": {"log10_per_second": {"HSE06": 7.6, "HISS": 6.6, "LC-ωPBE": 6.5, "r²SCAN": 7.5, "r²SCAN+rVV10": 7.6, "RPBE": 6.2}, "spread_in_decades": 1.4, "rate_over_that_with_D_for_every_moving_H": 4.1}, "forward at 400 °C": {"log10_per_second": {"HSE06": 10.0, "HISS": 9.4, "LC-ωPBE": 9.3, "r²SCAN": 9.9, "r²SCAN+rVV10": 10.0, "RPBE": 9.2}, "spread_in_decades": 0.8, "rate_over_that_with_D_for_every_moving_H": 2.8}, "reverse at 125 °C": {"log10_per_second": {"HSE06": 7.4, "HISS": 6.3, "LC-ωPBE": 5.4, "r²SCAN": 8.8, "r²SCAN+rVV10": 8.7, "RPBE": 8.2}, "spread_in_decades": 3.4, "rate_over_that_with_D_for_every_moving_H": 2.7}, "reverse at 400 °C": {"log10_per_second": {"HSE06": 9.9, "HISS": 9.2, "LC-ωPBE": 8.7, "r²SCAN": 10.7, "r²SCAN+rVV10": 10.6, "RPBE": 10.3}, "spread_in_decades": 2.0, "rate_over_that_with_D_for_every_moving_H": 2.0}}, "electrons_in_HSE06": {"gap of 4H-SiC, eV": 3.13, "start": {"iao_charges": {"H266": 0.02, "H267": -0.02, "C160": -0.83}, "hirshfeld_spins": {"C160": 0.62}, "localised orbitals over the valence edge of 4H-SiC": [{"eV": 2.2, "spin": "down", "filling": 0.0, "largest_shares": {"C160": 0.57}}]}, "top": {"iao_charges": {"H266": 0.09, "H267": 0.04, "C160": -0.95}, "hirshfeld_spins": {"H267": 0.35, "C160": 0.31, "H266": 0.09}, "localised orbitals over the valence edge of 4H-SiC": [{"eV": 0.3, "spin": "up", "filling": 1.0, "largest_shares": {"H267": 0.31, "C160": 0.29, "H266": 0.09}}, {"eV": 3.14, "spin": "down", "filling": 0.0, "largest_shares": {"H267": 0.32, "C160": 0.26, "H266": 0.09}}]}, "end": {"iao_charges": {"H266": 0.23, "H267": 0.01, "C160": -1.03}, "hirshfeld_spins": {"H267": 0.87}}}, "ends_in_HSE06": {"start": [{"atom": "H266", "bonds_angstrom": {"H267": 0.744}}, {"atom": "H267", "bonds_angstrom": {"H266": 0.744}}, {"atom": "C160", "bonds_angstrom": {"Si137": 1.844, "Si158": 1.849, "Si149": 1.852}, "bond_angles_degrees": [114.7, 115.6, 115.7]}], "end": [{"atom": "H266", "bonds_angstrom": {"C160": 1.098}}, {"atom": "H267", "bonds_angstrom": {}}, {"atom": "C160", "bonds_angstrom": {"H266": 1.098, "Si137": 1.872, "Si158": 1.874, "Si149": 1.88}, "bond_angles_degrees": [107.1, 108.4, 108.5, 110.6, 111.0, 111.1]}]}, "near_atoms_in_HSE06_angstrom": {"start": {"H267": [-1.93, -0.51, 2.17], "H266": [-1.95, -0.5, 1.43], "O233": [0.98, 0.44, 1.75], "C160": [0.69, -0.62, -2.16], "O231": [1.33, 2.44, 0.11], "O225": [-2.76, 0.18, -0.84], "O251": [0.76, -2.87, -0.34], "Si149": [-0.87, 0.04, -2.92], "O210": [-1.37, 2.29, -1.57], "Si158": [0.7, -2.46, -1.92], "C159": [-2.46, -0.53, -2.08], "Si137": [2.26, 0.11, -2.79], "C150": [-0.94, 1.91, -2.92], "O246": [-2.45, -3.0, -0.53], "C138": [2.21, 2.0, -2.78], "C152": [-0.84, -3.04, -2.87], "C155": [3.87, -0.6, -2.05], "C140": [2.24, -3.12, -2.82], "C128": [-0.87, -0.57, -4.7], "O247": [-2.28, -3.11, 3.28], "C123": [2.25, -0.56, -4.61], "O219": [-4.58, 1.14, 2.25], "O218": [-2.18, -0.87, 5.09]}, "top, those over 0.1 Å from the start": {"H267": [0.0, 0.0, 0.0], "H266": [0.37, -0.21, -0.83], "O233": [0.96, 0.52, 1.87], "C160": [0.65, -0.61, -2.07]}, "end, those over 0.1 Å from the start": {"H267": [-1.87, -0.59, 1.77], "H266": [0.61, -0.18, -0.97], "C160": [0.68, -0.57, -2.0]}}, "other_routes_in_r²SCAN": ["Its top lies 0.10 eV over the given one's."], "run_times": ["r²SCAN relaxation in our DFT code (265 atoms): 40 s on 16 vCPUs (AMD EPYC).", "r²SCAN single point with a search for lower states in our DFT code, 5 runs (264 to 266 atoms): 95 to 214 s each on 16 vCPUs (AMD EPYC).", "sketches of the reaction's routes from a model of springs: 6 s on 2 vCPUs (AMD EPYC).", "searches for saddles and their ends with a learned potential, and not DFT (266 atoms): 41 s on one shared H100.", "r²SCAN single point in our DFT code, 2 runs (266 atoms): 65 to 72 s each on 16 vCPUs (AMD EPYC).", "r²SCAN relaxation of a reaction's end in our DFT code, 5 runs (264 to 266 atoms): 104 to 155 s each on 16 vCPUs (AMD EPYC).", "r²SCAN elastic band in our DFT code, 2 runs (266 atoms): 1,629 to 1,916 s each on 16 vCPUs (AMD EPYC, Intel Xeon).", "HSE06 relaxation in our DFT code (265 atoms): 244 s on 16 vCPUs (AMD EPYC).", "HSE06 single point with a search for lower states in our DFT code, 3 runs (265 to 266 atoms): 29 to 35 s each on one H200.", "HSE06 relaxation of a reaction's end in our DFT code, 3 runs (264 to 266 atoms): 17 to 21 s each on one H200.", "HSE06 elastic band in our DFT code (266 atoms): 145 s on one H200.", "HSE06 single point with a search for lower states in our DFT code, 2 runs (264 to 266 atoms): 33 to 37 s each on one H100.", "HISS single point with a search for lower states in our DFT code, 4 runs (264 to 266 atoms): 47 to 91 s each on one H200.", "HISS single point with a search for lower states in our DFT code (265 atoms): 60 s on one H100.", "RPBE single point with a search for lower states in our DFT code, 5 runs (264 to 266 atoms): 102 to 146 s each on 16 vCPUs (AMD EPYC).", "r²SCAN+rVV10 single point with a search for lower states in our DFT code, 5 runs (264 to 266 atoms): 130 to 240 s each on 16 vCPUs (AMD EPYC).", "LC-ωPBE single point with a search for lower states in our DFT code, 4 runs (264 to 266 atoms): 65 to 71 s each on one H200.", "LC-ωPBE single point with a search for lower states in our DFT code (265 atoms): 78 s on one H100.", "r²SCAN displacements of hydrogen in our DFT code, 3 runs (266 atoms): 558 to 748 s each on 16 vCPUs (AMD EPYC)."]}